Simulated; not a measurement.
{"formula": "KLi4Zn3F12", "space_group": "Im-3", "property": "magnetic ground state among collinear orders", "method": {"name": "r²SCAN", "program": "dft", "known_error": "On oxides and halides that come out as metals without a U in our tests, it told rightly whether a magnet has a net moment or is an antiferromagnet in 25 of 44, and gave moments to 32 of 38 that have no magnetic order. Its competing phases and elements may have used any of our builds. Put on one zero, their energies agreed within 0.13 meV per atom in nine of ten, but about one magnetic run in fifty ended in another state."}, "notes": ["The moments are spins alone, and a site's is that within a sphere whose radius is about 0.4 of its atom's shortest bond.", "Without a U, r²SCAN can turn an insulating oxide or halide with moments into a metal.", "r²SCAN can give a metal moments that are too large, or that the real one lacks, and can choose the wrong order."], "caution": "Some of these results are doubtful; see the notes after them.", "values": {"magnetic_order": "ferromagnetic", "kind_of_order_is_decided_in_this_method": false, "net_moment_μB_per_formula_unit": 1.0, "magnetisation_T": 0.056, "site_moments_μB": {"Zn": 0.11, "F": 0.06}, "spin_polarisation_at_fermi_level_percent": -100, "whole_band_gap_of_the_insulating_spin_eV": 6.1, "list_of_orders": [{"order": "parallel spins", "energy_meV_per_magnetic_atom": 0}, {"order": "no moments", "energy_meV_per_magnetic_atom": 28}]}, "structure": {"cell": {"a": 7.462}, "sites": [["K", "2a", 0, 0, 0], ["Li", "8c", 0.25, 0.25, 0.25], ["Zn", "6b", 0, 0.5, 0.5], ["F", "24g", 0, 0.1809, 0.3191]], "relaxed_in": "r²SCAN", "starting_structure": "a calculated one from the Alexandria database"}, "ground_state": {"method": "r²SCAN", "program": "dft", "energy_above_hull_meV_per_atom": 55}, "notes_on_the_results": {"notes": ["By their coarse meshes of k-points, the list's energies can be several meV off.", "The polarisation is averaged over about 0.1 eV, and is negative since it favours the minority spin.", "The magnetic order is undecided, since a rougher run with opposed spins, which are slight within the atomic spheres, ended near or below parallel spins and wasn't followed up. The values are for the lowest of the other states.", "No state is clearly lower than this one, of those found from five collinear starts. The list's distances and energies, per Zn, are from rougher runs with fewer k-points, on the structure relaxed from parallel spins. With the full k-points, and relaxed only where that promised a gain, the best other state lies 28 meV per Zn higher. One rougher run, whose opposed spins are slight within the atomic spheres, ended 0.6 meV per Zn above parallel spins, and isn't counted among the other states. So parallel spins may lead by less or not at all.", "The ground state's Fermi level lies less than 0.1 eV above a gap of about 0.3 eV, with 2 electrons between them for every 20 atoms, and less than 0.1 eV below a gap of about 5.7 eV, with 1 hole between them for every 20 atoms. A functional without exact exchange, or a high symmetry, can spread out a carrier that the real crystal traps. It is a half-metal, with its gap in the majority spin."]}}